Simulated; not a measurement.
{"formula": "NiBSe3", "space_group": "C2/m", "property": "lattice thermal conductivity", "of": {"temperature_K": 600}, "method": {"name": "the phonons' Boltzmann equation with three-phonon, four-phonon and isotope scattering, and wave-like tunnelling between branches, on forces from r²SCAN+rVV10", "program": "The DFT code, phono3py 4.13 and FourPhonon 1.3, with our own scripts for the force constants", "known_error": "In our test of r²SCAN+rVV10 near 300 K on 14 crystals of layers or chains, and none of molecules, it was typically a factor of 1.4 from the measured value, and mostly too high."}, "notes": ["The conductivity is a mean over directions, for the perfect lattice as it is at 0 K, whether or not that survives to this temperature.", "The force constants were fitted to the forces in 142 randomly displaced supercells, without the long-range forces of Born charges, for which the crystal's gap in r²SCAN+rVV10 is too narrow.", "Across weak bonds the value is the least sure: in three layered crystals, other random supercells moved it by 11 to 24%, and the ratio of the best direction to the worst by up to 37%.", "The strongest bonds set the cubic forces' share, which says little of a loosely held atom.", "The carriers' medians are weighted by the heat that each mode carries, and that of the free path needn't be the product of the other two. These medians follow whichever modes still carry the heat, so more scattering can raise them.", "The carriers' speed along a direction is only its part that way, and the figures that name no direction are of the mean.", "Branches are counted from the lowest at each wavevector.", "The phonons' mesh has 990 wavevectors, and a listed mode's share of the heat is that of all its equivalent wavevectors together. The modes nearest Γ also stand for the longer waves that the mesh misses, so their shares, and those of the lowest frequencies, depend on the mesh.", "Tunnelling between branches is in the conductivity, and is left out of the shares of the heat and of the medians.", "The grains' walls are taken to scatter every phonon. The values by axis within one grain include tunnelling.", "The crystal is taken as perfectly ordered, and any mixing of its elements on one kind of site, as in a solid solution, would usually lower the conductivity, and greatly if their masses differ widely.", "An element's sites are numbered in the order in which the structure lists them.", "Wavevectors q are in the reciprocal axes of the conventional cell."], "caution": "The crystal's structure or ground state is in some doubt; see the notes after the results.", "values": {"conductivity_W_per_m_K": 16, "conductivity_by_axis_W_per_m_K": {"a": 25, "b": 22, "c": 3.4}, "principal_conductivities_W_per_m_K": [1.2, 22, 25], "isotopically_pure_conductivity_W_per_m_K": 17, "conductivity_in_100_nm_grains_W_per_m_K": 8.1, "conductivity_by_axis_within_one_100_nm_grain_W_per_m_K": {"a": 12, "b": 11, "c": 1.8}, "frequency_below_which_heat_is_carried_in_100_nm_grains_cm-1": {"50%": 68, "90%": 140}, "percent_of_heat_by_the_lowest_three_branches_in_100_nm_grains": 77, "lattice_thermal_diffusivity_mm2_per_s": 7.4, "isochoric_heat_capacity_MJ_per_m3_K": 2.19, "heat_carriers": {"median_free_path_nm": 94, "median_speed_km_per_s": 3.1, "median_lifetime_ps": 25, "percent_of_heat_capacity_that_carries_half_the_heat": 1.5}, "heat_carriers_along_the_best_direction": {"median_speed_km_per_s": 2.8, "median_lifetime_ps": 24, "percent_of_heat_capacity_that_carries_half_the_heat": 0.9}, "heat_carriers_along_the_worst_direction": {"median_speed_km_per_s": 1.4, "median_lifetime_ps": 40, "percent_of_heat_capacity_that_carries_half_the_heat": 0.13}, "frequency_below_which_heat_is_carried_cm-1": {"50%": 56, "90%": 119}, "percent_of_heat_by_frequency_cm-1": {"0 to 20": 5, "20 to 40": 25, "40 to 60": 26, "60 to 80": 19, "80 to 100": 8, "100 to 120": 7, "120 to 140": 4, "140 to 160": 2, "over 160": 4}, "percent_of_heat_by_branch": {"1": 19, "2": 33, "3": 35, "4": 3, "5": 1, "6": 2, "7 to 30": 7}, "modes_that_carry_the_most_heat": [{"branch": 3, "at": "q = (1/11, 0, 0)", "equivalent_wavevectors": 2, "frequency_cm-1": 30, "speed_km_per_s": 5.6, "lifetime_ps": 120, "percent_of_heat": 2.0}, {"branch": 3, "at": "q = (0, 1/5, 1/9)", "equivalent_wavevectors": 4, "frequency_cm-1": 37, "speed_km_per_s": 5.3, "lifetime_ps": 61, "percent_of_heat": 1.9}, {"branch": 3, "at": "q = (1/11, 0, −1/9)", "equivalent_wavevectors": 2, "frequency_cm-1": 30, "speed_km_per_s": 5.5, "lifetime_ps": 100, "percent_of_heat": 1.8}, {"branch": 3, "at": "q = (1/11, 1/5, 0)", "equivalent_wavevectors": 4, "frequency_cm-1": 47, "speed_km_per_s": 5.4, "lifetime_ps": 51, "percent_of_heat": 1.6}, {"branch": 3, "at": "q = (0, 1/5, 0)", "equivalent_wavevectors": 2, "frequency_cm-1": 37, "speed_km_per_s": 5.4, "lifetime_ps": 73, "percent_of_heat": 1.5}, {"branch": 2, "at": "q = (1/11, 0, 0)", "equivalent_wavevectors": 2, "frequency_cm-1": 17, "speed_km_per_s": 3.3, "lifetime_ps": 250, "percent_of_heat": 1.4}, {"branch": 2, "at": "q = (0, 1/5, 0)", "equivalent_wavevectors": 2, "frequency_cm-1": 22, "speed_km_per_s": 3.3, "lifetime_ps": 180, "percent_of_heat": 1.4}, {"branch": 3, "at": "q = (1/11, 1/5, −1/9)", "equivalent_wavevectors": 4, "frequency_cm-1": 48, "speed_km_per_s": 5.3, "lifetime_ps": 47, "percent_of_heat": 1.4}], "heat_capacity_weighted_anharmonic_linewidth_percent_of_frequency": 2.0, "that_linewidth_without_four_phonon_scattering_percent": 0.7, "cubic_forces_at_classical_thermal_displacements_percent_of_harmonic": 21, "four_phonon_percent_of_heat_carrying_phonons_scattering": 6, "tunnelling_percent_of_conductivity": 1}, "structure": {"cell": {"a": 5.802, "b": 10.04, "c": 6.479, "beta": 107.37}, "sites": [["Ni", "4g", 0, 0.1666, 0], ["B", "4i", 0.4543, 0, 0.8637], ["Se", "4i", 0.2383, 0, 0.2329], ["Se", "8j", 0.2473, 0.3298, 0.2311]], "relaxed_in": "r²SCAN+rVV10", "starting_structure": "a calculated one, made by putting other elements into a structure from the Materials Project or the Crystallography Open Database and relaxing it with the learned potential PET-OMat"}, "ground_state": {"method": "r²SCAN+rVV10", "program": "dft", "energy_above_hull_meV_per_atom": 27, "magnetic_order": "none"}, "notes_on_the_results": {"notes": ["The direction of the lowest principal value lies along the normal to a and b.", "The conductivity would be 8% higher without four-phonon scattering, and 12% lower in the relaxation-time approximation.", "Our own correction for the longest sound waves, which phono3py's mesh samples poorly, gives 9% of the conductivity.", "By the fitted force constants, the lowest optical mode at Γ is 126 cm⁻¹, with 77% of its kinetic energy on Se (58% on Se2 and 18% on Se1) and 23% on Ni; and the lowest mode of the waves that double the cell, at q = (0, 0, 1/2), is 17 cm⁻¹, moving the atoms mostly along b, with 77% of its kinetic energy on Se (52% on Se2 and 25% on Se1) and 19% on Ni. Under 40 cm⁻¹ the fit can be off by tens of cm⁻¹, and can hide a weak instability. A mode can be low because its atoms are heavy, so these shares needn't show which atom is held most loosely.", "A separate calculation of its harmonic spectrum, by frozen waves, found no imaginary mode at its own wavevectors.", "The remaining notes are on the crystal's structure and ground state.", "In r²SCAN+rVV10, a gap as narrow as this crystal's is often half the real one, or less."]}, "run_times": {"this_property": ["Drawing of randomly displaced supercells: 2 s on 4 vCPUs (AMD EPYC).", "r²SCAN+rVV10 single point, 146 runs: from 9 s (30 atoms, 30 k-points) to 52 s (50 atoms, 40 k-points) on 16 vCPUs (AMD EPYC), summing to 68 min.", "phono3py and FourPhonon, phonon Boltzmann transport with three-phonon scattering and randomly sampled four-phonon processes, after a fit of force constants to given forces (10 atoms, 990 three-phonon q-points): 12 min on 16 vCPUs (AMD EPYC).", "Together these used 21 vCPU-hours."]}}